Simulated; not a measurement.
{"formula": "Sr4In3Sn", "space_group": "Pmm2", "property": "relaxed structure and formation energy", "method": {"name": "r²SCAN", "program": "dft", "known_error": "On alloys and other crystals with few anions or none in our tests, it missed measured formation enthalpies by 0.05 eV per atom and volumes by 1.5% on average. Its competing phases and elements may have used any of our builds. Put on one zero, their energies agreed within 0.13 meV per atom in nine of ten, but about one magnetic run in fifty ended in another state."}, "notes": ["A learned potential took the relaxation's first steps, and DFT finished it. No distortion of lower symmetry was looked for, except any that an order of spins or orbitals brings, so the crystal may be unstable against one.", "The values with spin–orbit coupling rest on a further run, with no atom moved and the spins started along c. All the others leave it out.", "The hull is built from a list of measured and predicted phases of these elements, in the same method. Most of those were relaxed by a learned potential and then loosely by DFT, which in a few left the potential's cell as it was.", "The states at the Fermi level are averaged over about 0.1 eV.", "A label such as Sr1 counts that element's sites, in the structure's order.", "The formation energy is relative to fcc Sr (ferromagnetic in r²SCAN, unlike the real metal; the moments lower that metal by about 8 meV per Sr atom), tetragonal In and grey Sn.", "Our list of phases has no other structure of this formula, so none was compared.", "r²SCAN puts grey tin, the reference for Sn, about 0.1 eV per atom too far below white tin, the metal (against the real difference in Mehl et al., arXiv:2010.07168). So a metal's formation energy can be about 0.1 eV too high for each Sn atom, as our fit to measured intermetallics also finds, with a wide scatter. That changes its energy above the hull only where elemental Sn is a competing phase."], "caution": "Some of these results are doubtful; see the notes after them.", "structure": {"cell": {"a": 4.779, "b": 4.794, "c": 12.519}, "sites": [["Sr", "1a", 0, 0, 0], ["Sr", "1b", 0, 0.5, 0.4939], ["Sr", "1c", 0.5, 0, 0.2745], ["Sr", "1d", 0.5, 0.5, 0.7845], ["In", "1a", 0, 0, 0.7104], ["In", "1b", 0, 0.5, 0.2101], ["In", "1c", 0.5, 0, 0.5662], ["Sn", "1d", 0.5, 0.5, 0.0652]], "relaxed_in": "r²SCAN", "before_relaxation": {"source": "a calculated one from the Alexandria database", "space_group": "Pmm2", "cell": {"a": 4.787, "b": 4.824, "c": 12.517}, "sites": [["Sr", "1a", 0, 0, 0], ["Sr", "1b", 0, 0.5, 0.497], ["Sr", "1c", 0.5, 0, 0.2787], ["Sr", "1d", 0.5, 0.5, 0.7855], ["In", "1a", 0, 0, 0.7136], ["In", "1b", 0, 0.5, 0.2134], ["In", "1c", 0.5, 0, 0.5662], ["Sn", "1d", 0.5, 0.5, 0.066]]}}, "values": {"formation_energy_eV_per_atom": -0.632, "energy_above_hull_meV_per_atom": 25, "cohesive_energy_eV_per_atom": 2.84, "band_gap_eV": 0.0, "states_at_fermi_level_per_eV_per_atom": 0.32, "unenhanced_sommerfeld_coefficient_mJ_per_K2_per_mol_of_atoms": 0.74, "density_g_per_cm3": 4.71, "volume_Å3_per_atom": 35.85, "magnetic_order": "antiferromagnetic", "kind_of_order_is_decided_in_this_method": true, "net_moment_μB_per_formula_unit": 0.0, "formation_energy_with_spin_orbit_eV_per_atom": -0.636, "band_gap_with_spin_orbit_eV": 0.0, "states_at_fermi_level_with_spin_orbit_per_eV_per_atom": 0.33, "dimensions_of_bonding": 3, "is_polar": true, "nearest_neighbours_Å": {"In–In": 2.99, "In–Sn": 3.0, "Sr–In": 3.48, "Sr–Sn": 3.48}, "neighbours": {"Sr1": "4 Sn at 3.48 Å, 3 In (2 at 3.56 and 1 at 3.63 Å) and 6 Sr (2 at 4.19 and 4 at 4.33 Å)", "Sr2": "7 In (4 at 3.50, 1 at 3.55 and 2 at 3.62 Å) and 6 Sr (2 at 4.35 and 4 at 4.36 Å)", "Sr3": "5 In (4 at 3.48 and 1 at 3.65 Å), 2 Sn at 3.55 Å and 6 Sr (2 at 4.19 and 4 at 4.36 Å)", "Sr4": "6 In (4 at 3.51 and 2 at 3.63 Å), 1 Sn at 3.51 Å and 6 Sr (4 at 4.33 and 2 at 4.35 Å)", "In1 and In3": "2 In at 2.99 Å (106° apart) and 7 Sr at 3.50 to 3.65 Å", "In2": "2 Sn at 3.00 Å (106° apart) and 7 Sr (4 at 3.48, 1 at 3.55 and 2 at 3.56 Å)", "Sn": "2 In at 3.00 Å (106° apart) and 7 Sr (4 at 3.48, 1 at 3.51 and 2 at 3.55 Å)"}, "lowest_mixture_of_other_formulas": [{"formula": "SrIn2", "space_group": "P6_3/mmc", "share_of_atoms": 0.375, "formation_energy_eV_per_atom": -0.621, "structure_is_from": "the Materials Project"}, {"formula": "Sr2Sn", "space_group": "Pnma", "share_of_atoms": 0.375, "formation_energy_eV_per_atom": -0.753, "structure_is_from": "the Materials Project"}, {"formula": "SrIn", "space_group": "Fdd2", "share_of_atoms": 0.25, "formation_energy_eV_per_atom": -0.564, "structure_is_from": "the Materials Project"}], "energy_above_that_mixture_meV_per_atom": 25}, "notes_on_the_results": {"notes": ["The relaxed crystal is itself among the listed phases, one from Alexandria.", "Only some starts reach its moments, and DFT often gives such a metal moments that the real one lacks, so this one's may not be real."]}, "run_times": {"relaxation_and_ground_state": ["The learned potential PET-MAD, first guess at the structure, which DFT may not use (8 atoms): 14 s on 4 vCPUs (AMD EPYC).", "r²SCAN single point, 7 runs (8 atoms): from 12 s (144 k-points, light settings) to 32 s (32 k-points, spin-polarised) on 4 vCPUs (AMD EPYC), summing to 2.5 min.", "r²SCAN single point, 4 runs (16 atoms, spin-polarised, light settings): from 14 s (60 k-points) to 33 s (72 k-points) on 16 vCPUs (AMD EPYC), summing to 80 s.", "r²SCAN relaxation, 5 runs: from 15 s (8 atoms, 128 k-points, 6 steps) to 44 s (16 atoms, 168 k-points, spin-polarised, 2 steps) on 16 vCPUs (AMD EPYC), summing to 2.6 min.", "r²SCAN single point with band energies (16 atoms, 168 k-points, bands at 102 k-points, spin-polarised): 1.7 min on 16 vCPUs (AMD EPYC).", "r²SCAN single point with density of states (16 atoms, 54 k-points, 432-point k-mesh for the density of states, spin-polarised): 72 s on 16 vCPUs (AMD EPYC).", "r²SCAN+SOC single point with density of states (16 atoms, 54 k-points, 432-point k-mesh for the density of states): 3.1 min on 16 vCPUs (AMD EPYC).", "Together these used 2.8 vCPU-hours."]}}